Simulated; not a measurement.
{"formula": "CrSbS", "space_group": "P2_13", "property": "band gap", "method": {"name": "HSE06, without phonons or spin–orbit coupling, but for the values that name the coupling", "program": "dft", "known_error": "In our tests on 44 magnetic insulators of 3d metals, HSE06 missed the measured gap, mostly an edge of absorption, by 0.7 eV on average, and was usually too wide."}, "notes": ["The least direct gap is taken within one spin.", "HSE06's band edges were sought on its k-mesh, at points where the ground state's bands lie at or near their edges, and where its own levels pointed to a narrower gap. So a place that symmetry doesn't fix is usually taken from those bands, and is only rough.", "HSE06 can open a false gap in a magnetic chalcogenide, pnictide or intermetallic compound of V, Cr, Fe, Co or Ni that is really a metal, or make a real gap far too wide: in one of our tests three times the measured one.", "That is with the moments along c, and is only an estimate, since a magnet's band edges may be other states in the two methods.", "Coordinates of k are in the reciprocal axes of the conventional cell.", "The remaining notes are on the crystal's structure and ground state.", "r²SCAN can choose the wrong magnetic order, or give one to a crystal that really has none."], "values": {"band_gap_eV": 1.12, "gap_type": "between opposite spins", "valence_top_at": "near k = (0.32, 0, 0.31)", "conduction_bottom_at": "near k = (0.11, 0, 0)", "least_direct_gap_eV": 1.7, "least_direct_gap_at": "near k = (0.32, 0, 0.28)", "band_gap_with_spin_orbit_eV": 1.08}, "structure": {"cell": {"a": 6.223}, "sites": [["Cr", "4a", 0.0225, 0.0225, 0.0225], ["Sb", "4a", 0.3796, 0.3796, 0.3796], ["S", "4a", 0.6128, 0.6128, 0.6128]], "relaxed_in": "r²SCAN", "starting_structure": "a calculated one from the Alexandria database"}, "ground_state": {"method": "r²SCAN", "program": "dft", "energy_above_hull_meV_per_atom": 143, "band_gap_eV": 0.88, "band_gap_with_spin_orbit_eV": 0.83, "magnetic_order": "ferromagnetic"}, "notes_on_the_results": {"notes": ["The valence top is in the minority spin, and the conduction bottom in the other.", "The gap with spin–orbit coupling is HSE06's, less the 0.04 eV that the coupling takes from the gap in r²SCAN on this structure."]}, "run_times": {"this_property": ["HSE06 single point with band energies, 2 runs (12 atoms, 32 k-points, bands at 4 k-points, spin-polarised): 49 to 53 s each on 16 vCPUs (AMD EPYC).", "PBEsol+U single point, 6 runs (12 atoms, 3×3×3 k-mesh, spin-polarised): 7 to 18 s each on 4 vCPUs (AMD EPYC), summing to 81 s.", "PBEsol+U search for the lowest filling of the orbitals (12 atoms, 3×3×3 k-mesh, spin-polarised, light settings): 2.5 min on 4 vCPUs (AMD EPYC).", "Together these used 43 vCPU-minutes."]}}